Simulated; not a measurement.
{"formula": "MgCoAl5", "space_group": "P4/mmm", "property": "Bader charges", "method": {"name": "r²SCAN, with Bader's analysis of the density", "program": "our DFT code", "known_error": "In our tests on over 100 crystals, our DFT code's and VASP's mean charges of an element differed by 0.01 e in the median, and by about 0.3 e at most, in perchlorates, where our DFT code's match a calculation with all the electrons."}, "notes": ["Sites are numbered by element in the order of the structure's list, and are given only where an element's atoms differ by 0.05 e or more.", "A Bader charge is not an oxidation state: in a salt it's usually smaller, and in an alloy it also counts how the atoms share the space.", "Our own script averages the atoms' charges, and gives any maximum of the density on a bond between two like atoms of a non-metal or metalloid to those atoms.", "Electrons between the atoms, as in an electride, count as an atom's unless the density has a maximum there.", "The remaining notes are on the crystal's structure and ground state.", "r²SCAN puts the magnetic metals Cr, Fe and Co too low in energy beside many of their compounds, so one that has been made can seem unstable, most of all where that element is among its competing phases."], "structure": {"cell": {"a": 4.118, "c": 6.568}, "sites": [["Mg", "1a", 0, 0, 0], ["Co", "1b", 0, 0, 0.5], ["Al", "1c", 0.5, 0.5, 0], ["Al", "4i", 0, 0.5, 0.3034]], "relaxed_in": "r²SCAN", "starting_structure": "a guess, made by putting other elements into a known structure and scaling its cell"}, "values": {"mean_charges_e": {"Mg": 1.6, "Co": -4.11, "Al": 0.5}, "charges_of_unlike_sites_e": {"Al1": -1.12, "Al2": 0.91}, "mean_basin_volumes_Å3": {"Mg": 5.6, "Co": 31.0, "Al": 14.9}}, "ground_state": {"method": "r²SCAN", "program": "our DFT code", "energy_above_hull_meV_per_atom": 56, "magnetic_order": "none"}, "run_times": {"this_property": ["Our DFT code, r²SCAN single point with Bader charges (7 atoms, 720 k-points): 15 s on 4 vCPUs (AMD EPYC)."]}}